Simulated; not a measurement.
{"formula": "HfO2", "space_group": "Pca2_1", "property": "band gap", "method": {"name": "HSE06, without phonons or spin–orbit coupling, but for the values that name the coupling", "program": "dft"}, "notes": ["HSE06's band edges were sought on its k-mesh, at points where the ground state's bands lie at or near their edges, and where its own levels pointed to a narrower gap. So a place that symmetry doesn't fix is usually taken from those bands, and is only rough.", "The change that spin–orbit coupling makes to the gap is from HSE06 made self-consistent with it.", "Coordinates of k are in the reciprocal axes of the conventional cell."], "values": {"band_gap_eV": 6.09, "gap_type": "indirect", "valence_top_at": "Γ", "conduction_bottom_at": "near k = (0.26, 0.5, 0.36)", "least_direct_gap_eV": 6.33, "least_direct_gap_at": "near k = (0.07, 0.5, 0)", "band_gap_with_spin_orbit_eV": 6.05, "least_direct_gap_with_spin_orbit_eV": 6.32}, "measured": ["Measured on HfO2 (phase not stated): band gap 5.9 eV.", "Measured on HfO2 (phase not stated): band gap 5.6 eV.", "Measured on HfO2 (monoclinic, P21/c): band gap 5.7 eV.", "Measured on HfO2 (phase not stated): smallest direct gap 5.9 eV.", "Measured on HfO2 (monoclinic, P21/c): smallest direct gap 5.61 eV (powder, 300 K, diffuse reflectance)."], "structure": {"cell": {"a": 5.247, "b": 5.03, "c": 5.059}, "sites": [["Hf", "4a", 0.0325, 0.233, 0], ["O", "4a", 0.133, 0.43, 0.3604], ["O", "4a", 0.2321, 0.9612, 0.7499]], "relaxed_in": "r²SCAN", "starting_structure": "a calculated one from the Materials Project"}, "ground_state": {"method": "r²SCAN", "program": "dft", "energy_above_hull_meV_per_atom": 20, "band_gap_eV": 4.94, "band_gap_with_spin_orbit_eV": 4.9, "magnetic_order": "none"}, "notes_on_the_results": {"notes": ["The remaining notes are on the crystal's structure and ground state.", "The crystal lies 20 meV per atom above another structure of this formula, a measured one (COD 1528988) in space group P2_1/c."], "on_the_method": {"known_error": "In our tests on 19 crystals other than halides to which it gave over 6 eV, HSE06 missed the measured gap, mostly an edge of absorption, by 0.65 eV on average, and was usually too narrow."}}, "run_times": {"this_property": ["HSE06 single point with band energies, 2 runs (12 atoms, 36 k-points): 30 s (bands at 5 k-points) and 32 s (bands at 2 k-points) on 16 vCPUs (AMD EPYC).", "HSE06+SOC single point with band energies (12 atoms, 36 k-points, bands at 2 k-points): 1.9 min on 16 vCPUs (AMD EPYC).", "Together these used 47 vCPU-minutes."]}}